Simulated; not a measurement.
{"step": "Rh(MeCp)(chd)* → Rh(cyclo[C(CH2)CHCHCHCH])(chd)* + H*", "covered_by": "CO*, 13 in the cell, or 7.3 a nm²", "abbreviations": {"MeCp": "methylcyclopentadienyl, C6H7", "chd": "1,3-cyclohexadiene, C6H8"}, "face": "Rh(211)", "about": "Part of a network of reactions for the thermal atomic layer deposition of Rh on itself. The slab was cut from the crystal at rev-vdW-DF2's lattice (a = 3.811 Å), and is 8.4 Å thick, with its lowest 50% of atoms held. It has (111) terraces three atoms wide, between (100) steps. In rev-vdW-DF2's tests of this slab with Cl, CO and an adatom, a finer k-mesh than the energies' moved an energy of adsorption by up to 0.02 eV (1.3%), a wider cell (where the site was the same) by 0.006 eV (0.4%), and more held layers by 0.03 eV (1.7%), where the percentages are of those energies' mean size. The clean slab has no moment in rev-vdW-DF2, but r²SCAN+rVV10 has a magnetic state that is 2 meV an atom lower, which isn't used.", "method": "Plane-wave PAW DFT in our DFT code. rev-vdW-DF2 made the structures and vibrations, from starts that learned potentials proposed, and r²SCAN+rVV10, optB88-vdW and RPBE are single points on those structures. optB88-vdW is close kin to rev-vdW-DF2, so their agreement shows little. RPBE has no dispersion, so it binds large fragments too weakly, to the slab and to each other. A star marks what is adsorbed. Energies are electronic, with no zero-point energy unless they say so. PET-MAD ran with D3 dispersion. The slab is Rh120, with its lowest 60 atoms held, in a cell of 1.78 nm² by 27.5 Å, with a dipole correction. Its k-mesh is 2×2 shifted for structures and 2×2 shifted for energies, which are extrapolated from a Gaussian smearing of 0.2 eV. Each energy had a search for lower electronic states. rev-vdW-DF2's also tested for a magnet, and the other methods have spin only where it found one. In a bond or a structure the slab's atoms are marked (s) and the layer's (l), and z is from the slab's highest atom under the layer alone. Atoms count as bonded within 1.22 times the sum of their covalent radii plus 0.1 Å, and hollows of different stacking aren't told apart. Wavenumbers are with the slab held still, so by the reduced mass the stretch of a bond to one of its atoms is too low, by up to about half where that atom is much the lighter. The layer is held still too, so the stretch of a heavy atom's bond to one of its light atoms can be several times too low. The layer's copies are spectators, and whatever the equation names is added to them. Every structure has that same count, which stay whole on the slab but are arranged anew, and its energy is taken against the layer alone, as its own search arranged it, which needn't be the lowest way. What is added can squeeze the spectators into the rest of a small cell, which can cost more than on a wide face at this coverage. Only a metal atom that is added, bare or in a complex, may bond to spectators, and not if one of its ligands is their like. Any other bond to one counts as another species, and so as another step. Whether such a layer would form, or last at a process's temperature, isn't tested here. Each reactant and product is at its lowest found, in a cell of its own with the whole layer. But Rh(MeCp)(chd)* was sought by landing the free molecule, so a lower form may lie behind a barrier. A path may pass through such a form, and the values still count from the given one.", "the_layer_alone_in_rev-vdW-DF2": {"copies_by_their_bonds": {"C to 2 Rh": 9, "C to 3 Rh": 4}}, "search": "The learned potential PET-MAD began 18 scans and 40 guesses with the bonds half made, tried tops in 64 further arrangements of the spectators, and refined the lowest. DFT tried 3 of its lowest paths, and a lower one may exist. Moves between sites, of the spectators too, are taken to be faster than the step.", "known_errors": ["Against 15 barriers of small molecules on Ru, Rh, Ir and NiAl, derived from measurements (three are those of functionals that match molecular beams, one of them RPBE), the mean absolute error was 0.41 eV (46% of the mean size) in rev-vdW-DF2, 0.50 (55%) in r²SCAN+rVV10, 0.35 (39%) in optB88-vdW and 0.16 (18%) in RPBE. On average rev-vdW-DF2 put the 7 from the gas 0.56 eV (77%) too low, the 5 splittings on the surface 0.29 eV (31%) too low and the 3 recombinations 0.28 eV (22%) too high. In rev-vdW-DF2, 29 differences between them of over 0.2 eV (0.87 on average) were 58% off, and 86% had the right sign. So rev-vdW-DF2 missed our pass mark (0.2 eV and 25%, with differences under 50% off and 85% right in sign). RPBE met it. Trends between faces are barely tested. No measured case had a halogen, a precursor or a large ligand, or was on Mo or a silicide.", "In all 26 whole reactions that were checked against tabulated enthalpies (of metal halides, carbonyls and RuO₄), all four methods put the way from the gaseous precursor to the film too far uphill, by a mean 1.6 to 1.9 eV a molecule (47% to 57% of the mean size). Their spread doesn't show this error, and how it's shared among the steps is unknown.", "That check is of clean faces. Among spectators only two values were checked, water's binding among O on Ru and CO's barrier to burning among O on Rh (with 0.44 of a layer, against the measured 0.5), and the mean absolute error was 0.18 eV (20% of the mean size) in rev-vdW-DF2, 0.33 (37%) in r²SCAN+rVV10, 0.18 (21%) in optB88-vdW and 0.27 (30%) in RPBE. These are too few for a pass.", "A lower arrangement may exist. A fragment that is no step's reactant has seldom had such a start.", "Of 161 random states and tops on covered faces, a search twice as long from another seed found one lower by over 0.1 eV for 29 (18%), by 1.12 eV at most, and only a higher one for 25. It found one for 1 of the 2 that had none.", "In 14 random cases with no spin in the narrower cells, VASP's r²SCAN+rVV10 gave the saddles' heights over their two ends within 0.008 eV of this program's on average (1.0% of their mean size), and 0.04 eV at worst."], "outcome": "The top is a saddle that was converged on DFT's forces, with a negative curvature along its mode. DFT relaxations from its two sides gave the structures before and after it. Those could stop at 0.05 eV/Å, so either may be a shelf and no true minimum.", "top_above_the_reactants_eV": {"covered": {"rev-vdW-DF2": 0.35, "r²SCAN+rVV10": 0.32, "optB88-vdW": 0.5, "RPBE": 0.66, "range": "0.34 eV, 74% of their mean size (0.18 eV without RPBE)"}, "clean": {"rev-vdW-DF2": 0.62, "r²SCAN+rVV10": 0.69, "optB88-vdW": 0.71, "RPBE": 0.48}}, "top_above_the_free_molecule_eV": {"covered": {"rev-vdW-DF2": -2.04, "r²SCAN+rVV10": -2.58, "optB88-vdW": -2.06, "RPBE": 1.8, "range": "4.38 eV, 207% of their mean size (0.54 eV without RPBE)", "signs": "differ, but only by RPBE's"}, "clean": {"rev-vdW-DF2": -2.69, "r²SCAN+rVV10": -3.27, "optB88-vdW": -2.52, "RPBE": 0.51}}, "rise_of_the_top_from_the_clean_face_eV": {"rev-vdW-DF2": 0.64, "r²SCAN+rVV10": 0.69, "optB88-vdW": 0.46, "RPBE": 1.29, "range": "0.83 eV, 108% of their mean size (0.23 eV without RPBE)", "signs": "agree"}, "entrance": "PET-MAD pressed the molecule through the layer onto the slab and lifted it off in several ways, and DFT relaxed only the highest point of the lowest one or two, with the height of its centre held and springs that keep its bonds from stretching far, which can raise it. A point whose layer then moved by over 0.8 Å is passed over, so the easiest way in may be lower. It lay 5.3 Å from the slab, and at -0.62 eV against the free molecule in rev-vdW-DF2. So no clear barrier over the gas was seen, but the potential may hide one further in. The layer moved by up to 0.3 Å in that relaxation, so a point further in may lie higher.", "rates": {"about": "By transition-state theory, at kT/h over the highest in free energy of the top and the two sides, with no tunnelling, diffusion or count of equivalent paths. Where two fragments meet, a constant is per site, and is to be multiplied by both coverages. The adsorbate's atoms vibrate harmonically on a rigid slab, with imaginary modes and those under 50 cm⁻¹ raised to that, which understates the entropy of what is loosely bound. They leave out the layer's own vibrations and the entropy of its arrangements. The products apart have no energy here, so no rise to them is counted.", "°C": [200, 300, 400], "forward": {"rev-vdW-DF2_zero_point_change_to_the_top_eV": -0.12, "rev-vdW-DF2_prefactor_over_the_top_at_300_°C_per_s": "1.2e+12", "log10_rate_constant_per_s": {"rev-vdW-DF2": [9.7, 10.1, 10.4], "r²SCAN+rVV10": [9.9, 10.3, 10.6], "optB88-vdW": [8.0, 8.7, 9.2], "RPBE": [6.3, 7.3, 8.0], "range": [3.6, 3.0, 2.6], "range_without_RPBE": [1.9, 1.6, 1.4]}}, "from_the_gas": {"about": "Of an ideal gas that is trapped at every collision, and then either leaves or takes this step, on 15 sites a nm². It assumes a free way to where the path begins, which may be a ready hole in the layer, so the real chance may be orders of magnitude lower.", "collisions_per_site_and_s_at_10_Pa": [5000.0, 4500.0, 4200.0], "log10_chance_per_collision_if_the_way_in_is_free": {"rev-vdW-DF2": [0.0, 0.0, 0.0], "r²SCAN+rVV10": [0.0, 0.0, 0.0], "optB88-vdW": [0.0, 0.0, 0.0], "RPBE": [-25.3, -22.0, -19.6], "range": [25.3, 22.0, 19.6], "range_without_RPBE": [0.0, 0.0, 0.0]}}}, "in_rev-vdW-DF2": {"apart": {"Rh(MeCp)(chd)*": "Rh to 3 Rh; C to 1 Rh (×3)"}, "along_the_path": {"before": {"eV_against_the_top_on_the_structures_mesh": -0.02, "parting_C2–H4_Å": 1.22, "bonded": "Rh to 3 Rh; C to 1 Rh (×4); H to 1 Rh"}, "top": {"eV_against_the_top_on_the_structures_mesh": 0.0, "parting_C2–H4_Å": 1.42, "bonded": "Rh to 3 Rh; C to 1 Rh (×4); H to 2 Rh"}, "after": {"eV_against_the_top_on_the_structures_mesh": -0.37, "parting_C2–H4_Å": 2.8, "bonded": "Rh to 3 Rh; C to 1 Rh (×4); H to 3 Rh"}}, "at_the_top": {"bonds_to_the_slab_Å": {"Rh1–Rh(s)": [2.61, 2.75, 2.82], "C2–Rh(s)": [2.29], "H4–Rh(s)": [1.77, 1.94], "C6–Rh(s)": [2.25], "C11–Rh(s)": [2.2], "C13–Rh(s)": [2.16]}, "own_bonds_Å": {"C2–C6": 1.44, "Rh1–C7": 2.15, "C6–C7": 1.47, "Rh1–C9": 2.31, "C7–C9": 1.42, "C9–C11": 1.46, "C6–C13": 1.47, "C11–C13": 1.43, "Rh1–C15": 2.14, "Rh1–C17": 2.15, "C15–C17": 1.43, "Rh1–C19": 2.24, "C17–C19": 1.42, "C19–C21": 1.51, "C21–C24": 1.54, "Rh1–C27": 2.27, "C15–C27": 1.41, "C24–C27": 1.5}, "bader_charge_e": 0.77, "bader_charges_e": {"Rh1": 0.34, "C2": -0.07, "C6": -0.06, "C7": -0.08, "C9": -0.06, "C11": -0.08, "C13": -0.08, "C15": -0.06, "C17": -0.07, "C19": -0.05, "C21": 0.05, "C24": 0.05, "C27": -0.06}, "work_function_eV": {"the_layer_alone": 6.81, "with_it": 5.42}, "wavenumbers_cm-1": "477i 65 73 80 103 116 123 125 150 177 199 242 269 294 324 328 338 388 401 444 462 527 540 574 581 618 680 762 768 782 806 811 812 827 844 872 884 899 906 916 938 976 990 993 1006 1008 1043 1047 1061 1094 1115 1131 1157 1207 1212 1241 1262 1276 1303 1318 1328 1377 1385 1400 1411 1414 1420 1449 1464 1466 2919 2930 2960 2980 3000 3040 3070 3081 3086 3097 3105 3127 3141 3150", "to_the_nearest_spectators_Å": ["H12–O(l) 2.16", "H28–O(l) 2.23", "H20–O(l) 2.33"], "structure_Å": "Rh1 0.00 0.00 1.66; C2 2.80 2.55 1.78; H3 2.46 3.20 2.60; H4 2.00 3.30 0.87; H5 3.79 2.81 1.40; C6 2.52 1.15 1.93; C7 1.62 0.58 2.94; H8 1.27 1.16 3.79; C9 1.76 -0.84 2.90; H10 1.39 -1.54 3.64; C11 2.81 -1.19 1.96; H12 3.39 -2.11 2.05; C13 3.32 0.03 1.39; H14 4.33 0.17 1.02; C15 -1.95 -0.75 2.12; H16 -2.38 -1.41 1.37; C17 -2.02 0.67 1.94; H18 -2.58 1.10 1.11; C19 -1.25 1.43 2.85; H20 -1.07 2.48 2.62; C21 -1.25 1.05 4.31; H22 -2.20 1.42 4.73; H23 -0.46 1.59 4.86; C24 -1.10 -0.47 4.50; H25 -1.91 -0.88 5.13; H26 -0.17 -0.71 5.04; C27 -1.15 -1.21 3.19; H28 -0.91 -2.27 3.21; Rh(s) -0.49 0.07 -0.91; Rh(s) 1.46 1.82 0.07; Rh(s) 1.98 -0.86 -0.05; Rh(s) 0.86 4.50 -0.14; O(l) 5.38 -2.63 1.44; O(l) -0.18 -3.92 1.89; O(l) -2.72 3.57 1.38"}}, "notes": ["In RPBE the reactant lies above the free molecule at this structure, so barriers and rates from that state mean little there."], "doubts": ["Some of these results are doubtful; see the notes after them."], "notes_on_the_results": {"doubts": ["Rh(MeCp)(chd)* on the clean face has a ring that lies on the slab, and holds its Rh by only one carbon, so it's well on the way to splitting."]}, "run_times": ["a search for a fragment's layers with the learned potential PET-MAD (192 atoms): 8,826 s on 16 vCPUs (AMD EPYC).", "anneals by molecular dynamics, and relaxations with a learned potential, and not DFT (146 atoms): 90 s on one shared H100.", "relaxations with a learned potential, and not DFT (146 atoms): 2 s on one shared H100.", "rev-vdW-DF2 relaxation of a slab in our DFT code, 4 runs (146 atoms): 480 to 1,630 s each on 16 vCPUs (AMD EPYC, Intel Xeon).", "rev-vdW-DF2 single point on a slab in our DFT code, with a search for lower electronic states, 4 runs (146 to 174 atoms): 110 to 1,151 s each on 16 vCPUs (AMD EPYC, Intel Xeon).", "a search for a fragment's poses with the learned potential PET-MAD (148 atoms): 2,821 s on 16 vCPUs (AMD EPYC).", "a search for a step's saddles with the learned potential PET-MAD, 2 runs (148 to 174 atoms): 1,296 to 1,714 s each on 16 vCPUs (AMD EPYC, Intel Xeon).", "a search for a fragment's poses among spectators with the learned potential PET-MAD (174 atoms): 2,125 s on 16 vCPUs (AMD EPYC).", "rev-vdW-DF2 search for a saddle and its ends in our DFT code, with the learned potential PET-MAD choosing the steps (174 atoms): 3,134 s on 16 vCPUs (AMD EPYC).", "r²SCAN+rVV10 single point on a slab in our DFT code, with a search for lower electronic states, 2 runs (146 to 174 atoms): 307 to 1,085 s each on 16 vCPUs (AMD EPYC, Intel Xeon).", "optB88-vdW single point on a slab in our DFT code, with a search for lower electronic states, 2 runs (146 to 174 atoms): 131 to 146 s each on 16 vCPUs (AMD EPYC).", "RPBE single point on a slab in our DFT code, with a search for lower electronic states, 2 runs (146 to 174 atoms): 98 to 243 s each on 16 vCPUs (AMD EPYC, Intel Xeon).", "rev-vdW-DF2 force constants of an adsorbate by finite differences in our DFT code, 5 runs (174 atoms): 1,547 to 2,642 s each on 16 vCPUs (AMD EPYC, Intel Xeon)."]}